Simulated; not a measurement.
{"material": "amorphous Sb₂₄Ge₇Se₆₉", "family": "selector and phase-change alloys", "design": {"base": "Se", "second": "Ge", "second_percent": 7, "third": "Sb", "third_percent": 24, "fourth": null, "fourth_percent": 0}, "nominal_atomic_percent": {"Ge": 7.0, "Sb": 24.0, "Se": 69.0}, "method": "One cell of this glass, which learned potentials quenched from the melt and DFT then relaxed. One cell's values scatter about the glass's. The melts were cooled under a load, which was chosen to bring six trial glasses near their measured densities. So fast a quench leaves more disorder than a real glass has, and the composition may really crystallise or unmix. VASP then calculated the cells in r²SCAN+rVV10 at one k-point, without spin. A cell counts as relaxed if no force is over 0.15 eV/Å. A learned potential proposes how the ions follow a strain or a field, and directions in which it slides are pinned. That can leave one cell's modulus a fifth too high. The moduli are Voigt's averages, an upper bound. Neighbours are counted within 0.4 Å of the sum of their covalent radii but not across four-membered rings, and their means are over the atoms. The mean bond length averages each kind of bond's median. The formation energy is from the elements' crystals and molecules, whose runs had their own cutoff and k-meshes, with no correction. The electrons' responses are plain r²SCAN's. The spectrum is of independent electrons on a finer mesh, with the empty bands raised by HSE06's shift. Tauc's line is fitted where α is 100,000 to 400,000 per cm. The index is at 1550 nm, from that spectrum alone. The index leaves out the defects' absorption, below the Tauc gap or under 0.25 eV in r²SCAN. A nearly gapless cell's index can be a fifth from the others'.", "check_against_measurements": {"summary": "Against measurements on chalcogenide films and glasses, this method's mean error, and its root-mean-square error in a change, were: density 3% low and 4% (32 cases, and 1 with no value); Young's modulus 14% low and 20% (32 cases); index 7% high and 11% (18 cases); dielectric constant κ 4% high and 24% (8 cases, and 2 with no value); Tauc gap 22% low and 29% (27 cases). Over amorphous materials of all sorts, they were 1% high and 2% for 50 bond lengths, and 1% high and 13% for 53 coordination numbers. Between like materials the Tauc gap did no better than predicting no change. There were too few cases to judge dielectric constant κ. No formation energy or thermal conductivity was compared.", "properties": {"density": {"bar": "met", "least_change_taken_as_resolved": "10%"}, "Young's modulus": {"bar": "missed, with an error in a change of 20%, against a bar of 13% and 44% for predicting no change", "least_change_taken_as_resolved": "22%"}, "refractive index": {"bar": "missed, with an error in a change of 11%, against a bar of 3.5% and 22% for predicting no change", "least_change_taken_as_resolved": "13%"}, "mean bond length": {"bar": "missed, with an error in a change of 2.7% among films, against a bar of 2% and 22% for predicting no change", "least_change_taken_as_resolved": "4%"}, "mean coordination number": {"bar": "missed, with an error in a change of 13% (15% among films), against a bar of 10% and 69% for predicting no change", "least_change_taken_as_resolved": "17%"}}, "failed": {"Tauc gap, between like materials": "an error in a change of 29%, against a bar of 9% and 24% for predicting no change"}}, "atoms_in_the_cell": {"Ge": 7, "Sb": 24, "Se": 69}, "density_g_per_cm3": 4.824, "youngs_modulus_gpa": 17.667, "mean_coordination": 2.44, "mean_bond_length_angstrom": 2.541, "formation_energy_ev_per_atom": -0.15, "bulk_modulus_gpa": 14.239, "shear_modulus_gpa": 6.831, "failures": [], "structure_from_the_learned_potential": {"cubic_cell_side_angstrom": 14.383, "positions_angstrom": {"Ge": [[13.786, 10.441, 2.525], [6.032, 7.556, 1.18], [3.963, 7.13, 12.806], [11.473, 9.18, 4.674], [6.15, 5.236, 10.773], [3.506, 1.591, 8.34], [0.381, 3.066, 9.69]], "Sb": [[8.961, 13.174, 10.443], [11.237, 12.824, 2.642], [0.125, 12.023, 13.648], [1.743, 2.35, 5.116], [1.926, 9.278, 11.339], [4.118, 12.649, 9.574], [5.947, 3.314, 13.831], [0.709, 14.266, 10.466], [12.343, 2.812, 3.623], [4.739, 14.125, 5.726], [2.246, 12.807, 2.615], [3.06, 8.719, 6.541], [8.554, 2.393, 4.642], [7.552, 2.006, 10.616], [6.506, 10.437, 7.793], [13.998, 9.424, 7.352], [6.304, 10.671, 3.337], [6.653, 0.335, 2.151], [9.72, 0.273, 13.993], [11.621, 6.433, 0.804], [10.13, 9.614, 7.722], [7.433, 6.115, 4.158], [12.305, 10.974, 10.66], [3.564, 0.03, 13.816]], "Se": [[5.741, 4.114, 3.668], [7.009, 6.875, 7.584], [1.262, 0.026, 0.727], [8.43, 13.03, 1.216], [3.471, 9.313, 13.469], [5.973, 7.44, 11.51], [8.258, 2.459, 2.071], [12.045, 0.205, 0.954], [2.307, 14.254, 7.283], [5.752, 5.039, 8.44], [6.544, 9.467, 14.146], [14.309, 1.13, 3.732], [8.836, 9.288, 13.931], [11.806, 8.606, 9.427], [4.454, 12.572, 1.152], [10.796, 0.988, 4.669], [1.004, 2.183, 11.823], [5.396, 2.027, 6.986], [0.01, 11.321, 9.131], [4.653, 11.091, 5.207], [8.035, 6.397, 1.647], [12.989, 3.993, 5.902], [8.151, 9.44, 4.752], [6.262, 13.033, 8.052], [6.759, 0.909, 12.931], [1.518, 10.679, 5.965], [9.983, 12.39, 12.707], [11.309, 3.007, 7.248], [1.341, 7.601, 8.175], [9.799, 9.632, 3.019], [4.898, 8.452, 3.022], [0.01, 3.823, 0.454], [13.678, 5.213, 9.724], [1.532, 10.387, 1.539], [13.559, 1.288, 8.777], [2.109, 6.556, 11.55], [2.539, 6.053, 4.146], [13.462, 8.398, 3.679], [5.74, 11.726, 11.491], [10.868, 12.465, 8.871], [10.732, 7.536, 6.136], [8.58, 7.396, 9.192], [4.501, 3.827, 11.671], [9.648, 4.798, 4.553], [11.44, 7.516, 12.815], [12.758, 3.256, 13.227], [11.95, 10.717, 1.023], [4.439, 5.926, 0.419], [14.055, 9.476, 12.625], [11.625, 11.103, 6.038], [10.355, 4.826, 8.35], [2.295, 12.185, 12.202], [10.905, 4.027, 0.127], [14.187, 6.144, 0.344], [10.005, 1.276, 10.62], [3.57, 1.091, 3.666], [7.238, 13.852, 4.513], [13.073, 13.558, 11.903], [3.879, 2.379, 0.662], [13.698, 12.435, 3.776], [4.265, 9.557, 8.726], [2.388, 3.688, 8.522], [11.506, 4.672, 10.402], [4.164, 4.835, 5.285], [7.394, 10.446, 10.353], [4.249, 0.751, 10.434], [8.235, 4.354, 11.531], [9.133, 7.383, 12.525], [1.162, 4.266, 3.374]]}}, "structure_relaxed_by_dft": {"cubic_cell_side_angstrom": 14.513, "positions_angstrom": {"Ge": [[13.774, 10.632, 2.518], [6.073, 7.795, 1.312], [4.019, 7.413, 12.946], [11.391, 9.369, 4.652], [6.1, 5.278, 11.03], [3.719, 1.451, 8.407], [0.593, 2.994, 9.786]], "Sb": [[8.974, 13.382, 10.479], [11.211, 13.005, 2.627], [14.437, 12.203, 13.839], [1.948, 2.428, 5.163], [1.841, 9.411, 11.458], [4.235, 12.538, 9.497], [5.995, 3.524, 14.115], [0.862, 14.133, 10.704], [12.782, 2.758, 3.669], [4.893, 14.172, 5.672], [2.151, 13.111, 2.613], [2.951, 8.751, 6.529], [8.725, 2.436, 4.568], [7.512, 2.064, 10.884], [6.559, 10.187, 7.819], [14.011, 9.443, 7.393], [6.235, 11.023, 3.254], [6.682, 0.373, 2.02], [9.808, 0.256, 14.046], [11.572, 6.377, 0.877], [10.206, 9.743, 7.817], [7.621, 6.204, 4.256], [12.36, 11.129, 10.71], [3.424, 0.378, 14.029]], "Se": [[5.918, 4.223, 3.873], [7.318, 6.592, 7.842], [1.141, 0.257, 0.786], [8.458, 13.151, 1.142], [3.486, 9.625, 13.503], [6.038, 7.541, 11.632], [8.276, 2.469, 2.013], [12.065, 0.209, 0.895], [2.577, 14.252, 7.168], [5.814, 4.94, 8.694], [6.72, 9.642, 14.378], [0.055, 0.947, 4.213], [8.994, 9.289, 14.197], [11.925, 8.682, 9.457], [4.258, 12.85, 1.032], [10.984, 1.092, 4.622], [0.999, 1.999, 11.907], [5.646, 1.819, 7.077], [14.396, 11.42, 9.095], [4.268, 11.639, 4.856], [8.039, 6.526, 1.72], [13.27, 4.041, 5.961], [8.054, 9.966, 4.857], [6.295, 12.869, 7.859], [6.722, 1.069, 13.244], [1.424, 10.756, 6.051], [9.936, 12.472, 12.729], [12.273, 2.595, 7.475], [1.275, 7.594, 8.103], [9.694, 10.005, 3.07], [4.895, 8.713, 3.142], [14.43, 3.791, 0.386], [13.955, 5.094, 9.956], [1.41, 10.673, 1.534], [14.04, 1.326, 8.39], [2.137, 6.743, 11.74], [2.651, 6.031, 4.123], [13.389, 8.575, 3.648], [5.817, 11.538, 11.415], [10.885, 12.621, 8.922], [10.604, 7.711, 6.084], [9.187, 6.817, 9.186], [4.464, 3.886, 11.981], [9.818, 4.795, 4.537], [11.546, 7.456, 13.006], [12.728, 3.279, 13.387], [11.977, 10.941, 0.956], [4.43, 6.232, 0.462], [14.106, 9.713, 12.784], [11.635, 11.208, 6.157], [10.558, 4.896, 8.534], [2.192, 12.555, 12.328], [10.921, 3.939, 0.263], [14.175, 6.127, 0.528], [9.977, 1.323, 10.813], [3.779, 1.067, 3.739], [7.253, 13.913, 4.424], [13.125, 13.655, 11.882], [3.98, 2.542, 0.917], [13.599, 12.532, 3.881], [4.272, 9.468, 8.729], [2.663, 3.584, 8.677], [11.728, 4.518, 10.537], [4.276, 4.995, 5.42], [7.581, 10.482, 10.227], [4.317, 0.486, 10.482], [8.215, 4.41, 11.755], [9.251, 7.524, 12.589], [1.439, 4.151, 3.253]]}}, "run_times": ["melt and quench on a learned NEP in LAMMPS, and an anneal on PET-MAD-S 1.6, 6 runs (100 atoms): 974 to 1,531 s each on 4 vCPUs (AMD EPYC).", "r²SCAN+rVV10 relaxation in VASP, 6 runs (100 atoms): 470 to 1,984 s each on 16 vCPUs (AMD EPYC, Intel Xeon).", "r²SCAN response to a field in VASP, 2 runs (100 atoms): 5,634 to 6,899 s each on 16 vCPUs (AMD EPYC).", "r²SCAN+rVV10 force constants in VASP, 2 runs (100 atoms): 809 to 1,154 s each on 16 vCPUs (AMD EPYC).", "r²SCAN+rVV10 elastic constants in VASP, 6 runs (100 atoms): 1,046 to 2,814 s each on 16 vCPUs (AMD EPYC).", "HSE06 levels in VASP, 4 runs (100 atoms): 200 to 427 s each on 16 vCPUs (AMD EPYC, Intel Xeon).", "r²SCAN optical spectrum in VASP, 4 runs (100 atoms): 544 to 1,083 s each on 16 vCPUs (AMD EPYC).", "r²SCAN response to a field in VASP, with no result, 2 runs: 104 to 118 s each on 16 vCPUs (AMD EPYC)."]}